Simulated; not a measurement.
{"formula": "K3GeO3(NH2)", "space_group": "P-1", "property": "refractive index and optical absorption", "method": {"name": "r²SCAN by independent particles, moved to HSE06's gap, without excitons, local fields, phonons or spin–orbit coupling", "program": "dft", "known_error": "In our tests on 54 crystals with direct gaps over 1.2 eV, it missed the refractive index measured below the gap by 3% on average, while Abbe numbers were about a quarter too high, and absorption near the edge was often only half the measured."}, "notes": ["The remaining notes are on the crystal's structure and ground state.", "The gap in r²SCAN is typically 20 to 30% too narrow, by our tests."], "structure": {"cell": {"a": 6.36, "b": 6.663, "c": 7.18, "alpha": 96.88, "beta": 102.04, "gamma": 91.74}, "sites": [["K", "2i", 0.1522, 0.1969, 0.4831], ["K", "2i", 0.2176, 0.5216, 0.8702], ["K", "2i", 0.2638, 0.0889, 0.0285], ["Ge", "2i", 0.2904, 0.7039, 0.3076], ["O", "2i", 0.0676, 0.8477, 0.2386], ["O", "2i", 0.2237, 0.4442, 0.2418], ["O", "2i", 0.4951, 0.2192, 0.7925], ["N", "2i", 0.356, 0.7486, 0.5821], ["H", "2i", 0.4019, 0.8976, 0.6318], ["H", "2i", 0.4866, 0.6686, 0.6344]], "relaxed_in": "r²SCAN", "starting_structure": "a calculated one from the Materials Project"}, "values": {"refractive_index_at_long_wavelengths": 1.62, "electronic_permittivity": 2.64, "refractive_index_at_589_nm": 1.64, "refractive_index_at_589_nm_by_polarisation": {"at 33° from a": 1.64, "at 18° from b": 1.64, "at 32° from c": 1.65}, "birefringence_at_long_wavelengths": 0.012, "birefringence_at_589_nm": 0.014, "abbe_number": 46, "onset_of_direct_absorption_at_1_per_μm_eV": 5.38, "onset_above_band_gap_eV": 0.37, "onset_of_direct_absorption_at_10_per_μm_eV": 5.97, "direct_absorption_at_589_nm_per_μm": 0, "efficiency_of_an_ideal_solar_cell_0.5_μm_thick_by_direct_absorption_percent": 0.0}, "ground_state": {"method": "r²SCAN", "program": "dft", "energy_above_hull_meV_per_atom": 0, "magnetic_order": "none"}, "notes_on_the_results": {"notes": ["Every transition is moved up by 1.04 eV, which makes the least direct gap 5.07 eV, as in HSE06. The band gap in HSE06 is 5.00 eV, and without phonons nothing is absorbed between the two.", "The transition across r²SCAN's least direct gap, at Γ, is weak: its Kane energy 2|p|²/m is 0.05 eV, as a mean over polarisations. That is summed over the 2 transitions within about 0.03 eV of the lowest. The first transition at that point whose mean Kane energy is 1 eV or more lies 0.24 eV higher.", "Direct absorption that is under 1 per μm, but can still matter in a thick piece, begins at the least direct gap of 5.07 eV.", "Some polarisation reaches 1 per μm at 5.32 eV, and at 5.49 eV all of them do, a spread of 0.18 eV. The first polarisation lies at 53° from a and the last at 35° from c, 88° apart.", "Up to 12 eV, the mean ε₂, smoothed, has peaks of 2.6 at 8.7 eV and 2.2 at 11.0 eV.", "The onsets share the error of HSE06's gap. In our tests on crystals other than halides to which it gave 4 to 6 eV, HSE06 missed 14 measured band gaps by 0.4 eV on average, nearly always too narrow, and 28 edges of absorption by as much, either way."]}, "run_times": {"this_property": ["HSE06 single point with band energies (20 atoms, 18 k-points, bands at 6 k-points): 23 s on 16 vCPUs (AMD EPYC).", "r²SCAN single point with independent-particle optics, 2 runs (20 atoms, 60 k-points): 11 s (1 k-point for the optics, 36 empty bands) and 2.8 min (63 empty bands) on 16 vCPUs (AMD EPYC).", "Together these used 54 vCPU-minutes."]}}